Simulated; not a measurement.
{"formula": "Pb4Fe3O8Cl", "space_group": "P4/mmm", "property": "infrared spectrum", "method": {"name": "r²SCAN+U (U = 2.5 eV on Fe), from the harmonic vibrations at Γ and the Born charges, with those charges from Berry phases, and with the electronic permittivity in HSE06", "program": "dft", "known_error": "In our tests of r²SCAN on 200 measured infrared and Raman lines of 41 crystals, half of the frequencies were within 1.6% and nine in ten within 7%, soft ones worst, but no intensity was compared with a measurement; none of those tests was on a magnet."}, "notes": ["In our tests HSE06's electronic permittivity was 5% below the measured one in MnO, and 7 to 25% below PBEsol+U's in four oxides.", "By symmetry, the optical modes are 5A1g + B1g + 6Eg, seen in Raman spectra alone; 7A2u + 9Eu, seen in infrared spectra alone; and 2B2u, seen in neither.", "Only a few kinds of bond are examined in naming a mode's motion, so it may also stretch others.", "The lines are at their harmonic, transverse frequencies, and a negative one is imaginary. Stability away from Γ wasn't calculated. Intensities are areas, averaged over directions and for a mole of the formula as it's written. A relative one has the largest as 100, and is null where symmetry forbids the line. Brackets give the direction of the field that is absorbed. Only the main shares of the kinetic energy are given.", "The values leave out spin–orbit coupling.", "The remaining notes are on the crystal's structure and ground state.", "In our tests on oxides, the gap in r²SCAN with a U missed measured ones by 0.5 eV on average, and was about as often too wide as too narrow.", "With spin–orbit coupling a gap in r²SCAN+U is usually too narrow, so it needn't be nearer the real one than the gap without.", "r²SCAN+U can choose the wrong magnetic order, or give one to a crystal that really has none."], "caution": "The crystal's structure or ground state is in some doubt; see the notes after the results.", "values": {"infrared_active_lines": 16, "strongest_line_cm-1": null, "as_calculated_for_the_unstable_structure": {"strongest_line_cm-1": 286, "its_intensity_km_per_mol": 4716, "total_intensity_km_per_mol": 15545, "highest_polar_longitudinal_frequency_cm-1": 692, "lines": [{"frequency_cm-1": -80, "symmetry": "Eu (⊥ c)", "relative_intensity": 59, "raman_active": false, "kinetic_energy": "O 49%, Pb 43%"}, {"frequency_cm-1": -28, "symmetry": "Eg", "relative_intensity": null, "raman_active": true, "kinetic_energy": "Pb 96%"}, {"frequency_cm-1": 40, "symmetry": "Eg", "relative_intensity": null, "raman_active": true, "kinetic_energy": "Pb 83%"}, {"frequency_cm-1": 57, "symmetry": "A2u (∥ c)", "relative_intensity": 8, "raman_active": false, "kinetic_energy": "Pb 58%, Cl 35%"}, {"frequency_cm-1": 60, "symmetry": "Eu (⊥ c)", "relative_intensity": 6, "raman_active": false, "kinetic_energy": "Pb 61%, O 24%"}, {"frequency_cm-1": 75, "symmetry": "A1g", "relative_intensity": null, "raman_active": true, "kinetic_energy": "Pb 82%"}, {"frequency_cm-1": 108, "symmetry": "Eu (⊥ c)", "relative_intensity": 10, "raman_active": false, "kinetic_energy": "Cl 88%"}, {"frequency_cm-1": 115, "symmetry": "A2u (∥ c)", "relative_intensity": 10, "raman_active": false, "kinetic_energy": "Cl 49%, Pb 46%"}, {"frequency_cm-1": 117, "symmetry": "A1g", "relative_intensity": null, "raman_active": true, "kinetic_energy": "Pb 99%"}, {"frequency_cm-1": 136, "symmetry": "Eg", "relative_intensity": null, "raman_active": true, "kinetic_energy": "Fe 51%, O 31%, Pb 18%"}, {"frequency_cm-1": 149, "symmetry": "Eu (⊥ c)", "relative_intensity": 0, "raman_active": false, "kinetic_energy": "Fe 59%, O 26%"}, {"frequency_cm-1": 149, "symmetry": "A2u (∥ c)", "relative_intensity": 0, "raman_active": false, "kinetic_energy": "Fe 64%, Pb 16%"}, {"frequency_cm-1": 208, "symmetry": "Eg", "relative_intensity": null, "raman_active": true, "kinetic_energy": "O 86%"}, {"frequency_cm-1": 219, "symmetry": "Eu (⊥ c)", "relative_intensity": 1, "raman_active": false, "kinetic_energy": "O 92%"}, {"frequency_cm-1": 219, "symmetry": "B2u", "relative_intensity": null, "raman_active": false, "kinetic_energy": "O 100%"}, {"frequency_cm-1": 224, "symmetry": "A1g", "relative_intensity": null, "raman_active": true, "kinetic_energy": "Fe 68%, O 16%, Pb 16%"}, {"frequency_cm-1": 236, "symmetry": "A2u (∥ c)", "relative_intensity": 3, "raman_active": false, "kinetic_energy": "Fe 71%, O 21%"}, {"frequency_cm-1": 243, "symmetry": "Eu (⊥ c)", "relative_intensity": 34, "raman_active": false, "kinetic_energy": "Fe 63%, O 33%"}, {"frequency_cm-1": 272, "symmetry": "B2u", "relative_intensity": null, "raman_active": false, "kinetic_energy": "O 100%"}, {"frequency_cm-1": 272, "symmetry": "B1g", "relative_intensity": null, "raman_active": true, "kinetic_energy": "O 100%"}, {"frequency_cm-1": 285, "symmetry": "Eg", "relative_intensity": null, "raman_active": true, "kinetic_energy": "O 75%, Fe 25%", "motion": "stretches Fe–O"}, {"frequency_cm-1": 286, "symmetry": "Eu (⊥ c)", "relative_intensity": 100, "raman_active": false, "kinetic_energy": "O 74%, Fe 25%", "motion": "stretches Fe–O"}, {"frequency_cm-1": 341, "symmetry": "A2u (∥ c)", "relative_intensity": 39, "raman_active": false, "kinetic_energy": "O 75%, Fe 20%"}, {"frequency_cm-1": 444, "symmetry": "A2u (∥ c)", "relative_intensity": 0, "raman_active": false, "kinetic_energy": "O 79%, Fe 18%"}, {"frequency_cm-1": 447, "symmetry": "A1g", "relative_intensity": null, "raman_active": true, "kinetic_energy": "O 86%"}, {"frequency_cm-1": 480, "symmetry": "Eg", "relative_intensity": null, "raman_active": true, "kinetic_energy": "O 97%", "motion": "stretches Fe–O"}, {"frequency_cm-1": 480, "symmetry": "Eu (⊥ c)", "relative_intensity": 13, "raman_active": false, "kinetic_energy": "O 97%", "motion": "stretches Fe–O"}, {"frequency_cm-1": 598, "symmetry": "Eu (⊥ c)", "relative_intensity": 23, "raman_active": false, "kinetic_energy": "O 92%", "motion": "stretches Fe–O"}, {"frequency_cm-1": 654, "symmetry": "A2u (∥ c)", "relative_intensity": 22, "raman_active": false, "kinetic_energy": "O 88%", "motion": "stretches Fe–O"}, {"frequency_cm-1": 688, "symmetry": "A1g", "relative_intensity": null, "raman_active": true, "kinetic_energy": "O 87%", "motion": "stretches Fe–O"}]}}, "structure": {"cell": {"a": 3.926, "c": 15.362}, "sites": [["Pb", "2g", 0, 0, 0.1155], ["Pb", "2g", 0, 0, 0.3781], ["Fe", "1c", 0.5, 0.5, 0], ["Fe", "2h", 0.5, 0.5, 0.2552], ["O", "2f", 0, 0.5, 0], ["O", "2h", 0.5, 0.5, 0.1339], ["O", "4i", 0, 0.5, 0.2871], ["Cl", "1d", 0.5, 0.5, 0.5]], "relaxed_in": "r²SCAN+U (U = 2.5 eV on Fe)", "starting_structure": "a calculated one from the Materials Project"}, "ground_state": {"method": "r²SCAN+U", "program": "dft", "energy_above_hull_meV_per_atom": 19, "magnetic_order": "antiferromagnetic"}, "notes_on_the_results": {"notes": ["No line or strength counts as a value, since the structure is unstable.", "The Born charges, as means over directions and each element's atoms, are 3.55 for Pb, 3.62 for Fe, −2.87 for O and −2.11 for Cl. A line's dipole needn't follow from the mean Born charges, since their principal values run from −3.59 to −2.23 for O.", "An imaginary frequency means that in r²SCAN+U the crystal would distort along that vibration. Moving the atoms along the vibration at 80i cm⁻¹ would lower the space group to Amm2 or Pmm2, or further, depending on how its components are combined.", "The remaining notes are on the crystal's structure and ground state.", "The ground state's band edges weren't searched for again with spin–orbit coupling, so its gap with that may be too wide."]}, "run_times": {"this_property": ["r²SCAN+U finite-difference Γ-point phonons with their ground state (32 atoms, 49 k-points, spin-polarised): 14 min on 16 vCPUs (Intel Xeon).", "r²SCAN+U single point with Berry-phase polarisation, 22 runs (32 atoms, 6×6×6 k-mesh, spin-polarised): 30 s to 5.5 min each on 16 vCPUs, summing to 60 min.", "HSE06 single point (32 atoms, 25 k-points, spin-polarised): 77 s on 16 vCPUs (Intel Xeon).", "HSE06 DFPT permittivity and Born charges with their ground state (32 atoms, 25 k-points, further k-points of its own for the field's response, spin-polarised): 23 min on 32 vCPUs (Intel Xeon).", "Together these used 32 vCPU-hours."]}}